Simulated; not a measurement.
{"formula": "MnRh3H4", "space_group": "Pm-3m", "property": "relaxed structure and formation energy", "method": {"name": "r²SCAN", "program": "dft", "known_error": "On magnetic metals in our tests, it missed measured formation enthalpies by 0.08 eV per atom and volumes by 2% on average. Its competing phases and elements may have used any of our builds. Put on one zero, their energies agreed within 0.13 meV per atom in nine of ten, but about one magnetic run in fifty ended in another state."}, "notes": ["A learned potential took the relaxation's first steps, and DFT finished it. No distortion of lower symmetry was looked for, except any that an order of spins or orbitals brings, so the crystal may be unstable against one.", "The hull is built from a list of measured and predicted phases of these elements, in the same method. Most of those were relaxed by a learned potential and then loosely by DFT, which in a few left the potential's cell as it was.", "In our tests the cohesive energies of 22 transition metals missed by 0.4 eV per atom on average, and a compound carries its elements' errors in proportion.", "The states at the Fermi level are averaged over about 0.1 eV.", "The formation energy leaves out zero-point energy, which matters with so much hydrogen.", "A label such as H1 counts that element's sites, in the structure's order.", "The formation energy is relative to antiferromagnetic δ-Mn (lower in r²SCAN than its usual form), fcc Rh and H₂ molecules.", "Our list of phases has no other structure of this formula, so none was compared.", "r²SCAN can give a metal moments that are too large, or that the real one lacks, and can choose the wrong order."], "structure": {"cell": {"a": 4.013}, "sites": [["Mn", "1a", 0, 0, 0], ["Rh", "3c", 0, 0.5, 0.5], ["H", "1b", 0.5, 0.5, 0.5], ["H", "3d", 0.5, 0, 0]], "relaxed_in": "r²SCAN", "before_relaxation": {"source": "a calculated one from the Alexandria database", "space_group": "Pm-3m", "cell": {"a": 4.03}, "sites": [["Mn", "1a", 0, 0, 0], ["Rh", "3c", 0, 0.5, 0.5], ["H", "1b", 0.5, 0.5, 0.5], ["H", "3d", 0.5, 0, 0]]}}, "values": {"formation_energy_eV_per_atom": -0.136, "energy_above_hull_meV_per_atom": 0, "cohesive_energy_eV_per_atom": 3.75, "band_gap_eV": 0.0, "states_at_fermi_level_per_eV_per_atom": 0.24, "unenhanced_sommerfeld_coefficient_mJ_per_K2_per_mol_of_atoms": 0.56, "density_g_per_cm3": 9.45, "volume_Å3_per_atom": 8.08, "magnetic_order": "ferromagnetic", "kind_of_order_is_decided_in_this_method": true, "net_moment_μB_per_formula_unit": 5.78, "dimensions_of_bonding": 3, "is_polar": false, "nearest_neighbours_Å": {"Mn–H": 2.01, "Rh–H": 2.01}, "neighbours": {"Mn": "6 H at 2.01 Å and 12 Rh at 2.84 Å [MnH₆ octahedron]", "Rh": "6 H at 2.01 Å, 4 Mn at 2.84 Å and 8 Rh at 2.84 Å [RhH₆ octahedron]", "H1": "6 Rh at 2.01 Å", "H2": "2 Mn at 2.01 Å and 4 Rh at 2.01 Å"}, "lowest_mixture_of_other_formulas": [{"formula": "Rh3H8", "space_group": "I4/mmm", "share_of_atoms": 0.5, "formation_energy_eV_per_atom": -0.03, "structure_is_from": "our own calculations"}, {"formula": "MnRh2H", "space_group": "Pnma", "share_of_atoms": 0.455, "formation_energy_eV_per_atom": -0.238, "structure_is_from": "our own calculations"}, {"formula": "MnRhH2", "space_group": "P4/mmm", "share_of_atoms": 0.045, "formation_energy_eV_per_atom": -0.221, "structure_is_from": "our own calculations"}], "energy_above_that_mixture_meV_per_atom": -3}, "notes_on_the_results": {"notes": ["Through its 6 H, Mn shares edges with 12 Rh, and corners with 6 Mn (Mn–H–Mn 180°). Through its 6 H, Rh shares edges with 4 Mn and 8 Rh, and corners with 6 Rh (Rh–H–Rh 180°).", "The relaxed crystal is itself among the listed phases, one from Alexandria."]}, "run_times": {"relaxation_and_ground_state": ["The learned potential PET-OMat, first guess at the structure, which DFT may not use (8 atoms): 10 s on 4 vCPUs (AMD EPYC).", "r²SCAN single point, 7 runs (spin-polarised): from 9 s (8 atoms, 128 k-points) to 15 s (8 atoms, 1,372 k-points) on 4 vCPUs (Intel Xeon), summing to 84 s.", "r²SCAN single point, 4 runs (spin-polarised): from 7 s (16 atoms, 432 k-points, light settings) to 28 s (32 atoms, 256 k-points, light settings) on 16 vCPUs (Intel Xeon), summing to 56 s.", "r²SCAN relaxation (8 atoms, 686 k-points, spin-polarised, 5 steps): 22 s on 4 vCPUs (Intel Xeon).", "r²SCAN relaxation, 2 runs (16 atoms, spin-polarised, 5 steps): 12 s (294 k-points) and 19 s (648 k-points) on 16 vCPUs (Intel Xeon).", "r²SCAN single point with band energies (8 atoms, 1,372 k-points, bands at 140 k-points, spin-polarised): 27 s on 4 vCPUs (Intel Xeon).", "Together these used 33 vCPU-minutes."]}}